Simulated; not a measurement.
{"formula": "La7Co2Ag2", "space_group": "Imm2", "property": "orbital make-up of the electronic states", "method": {"name": "r²SCAN, with Löwdin's projections of the states", "program": "our DFT code", "known_error": "In our tests on 61 crystals, our DFT code and VASP agreed within 0.05 eV on a centre and 1 point on a share nine times in ten, but another choice of orbitals often changes a share by 10 to 60% of itself, and typically moves a centre by 0.1 eV, or by 0.3 for an early metal's d and 0.7 for a metal's p."}, "notes": ["Our DFT code projects the states on free atoms' orbitals, made orthogonal by Löwdin's method, and our own script averages over energy, so counts and shares are approximate.", "A shell's centre is the mean energy of the middle 80% of its filled states, over all its element's atoms, and its marks are the means around their 10% and 90% points. Its count includes its share of the bonds, so a formally empty shell has one too.", "Energies are from the Fermi level, and states are counted down to −12 eV, or −17 for La 5d. A shell may have gaps between its marks, so its centre is a mean and needn't be a level. Weight in a distant band can pull a mark far out, and the centre too.", "Densities of states are of both spins, and are converged to about 5%, except beside narrow peaks and in dips. Those at the Fermi level are averaged over about 0.1 eV, so beside a steep edge they take in its tail.", "The rest of the states lies in shells that aren't named, such as most elements' outer s, or in no orbital, as between the atoms. Most metals' empty p shells aren't projected on, so their neighbours' counts and shares take in part of that weight.", "The d shell of La is wide enough to take in part of the neighbours' states, so its weight in the filled states and at the Fermi level can be too high.", "The f shell of La is empty in the free atom, so its count is mixed in from other states, and its weight in the filled states and at the Fermi level depends much on the projection.", "The remaining notes are on the crystal's structure and ground state.", "r²SCAN puts the magnetic metals Cr, Fe and Co too low in energy beside many of their compounds, so one that has been made can seem unstable, most of all where that element is among its competing phases."], "structure": {"cell": {"a": 3.848, "b": 15.992, "c": 10.276}, "sites": [["La", "2a", 0, 0, 0], ["La", "4d", 0, 0.1292, 0.4153], ["La", "4d", 0, 0.3166, 0.604], ["La", "4d", 0, 0.3512, 0.2743], ["Co", "4d", 0, 0.2389, 0.9215], ["Ag", "2a", 0, 0, 0.6673], ["Ag", "2b", 0, 0.5, 0.7565]], "relaxed_in": "r²SCAN", "starting_structure": "a calculated one from the Alexandria database"}, "values": {"filled_shells": {"La 5d": {"electrons_per_atom": 2.3, "centre_eV": -1.37, "lower_mark_eV": -3.2, "upper_mark_eV": -0.2}, "La 4f": {"electrons_per_atom": 0.1, "centre_eV": -1.14, "lower_mark_eV": -2.9, "upper_mark_eV": -0.2}, "Co 3d": {"electrons_per_atom": 7.9, "centre_eV": -1.43, "lower_mark_eV": -1.9, "upper_mark_eV": -0.7}, "Ag 4d": {"electrons_per_atom": 9.7, "centre_eV": -5.13, "lower_mark_eV": -5.3, "upper_mark_eV": -4.9}}, "states_at_the_fermi_level_per_eV_per_atom": 0.99, "mean_states_per_eV_per_atom_in_ranges_from_the_fermi_level": {"−1.5 to 0 eV": 1.29, "−0.3 to 0 eV": 1.07, "0 to 0.3 eV": 1.13, "0 to 1.5 eV": 1.25}, "shares_at_the_fermi_level_percent": {"La 5d": 68, "Co 3d": 10, "La 4f": 7, "Ag 4d": 1, "the rest": 14}, "states_at_the_fermi_level_per_eV_per_atom_of_its_element": {"La 5d": 1.06, "La 4f": 0.11, "Co 3d": 0.54, "Ag 4d": 0.04}}, "ground_state": {"method": "r²SCAN", "program": "our DFT code", "energy_above_hull_meV_per_atom": 89, "magnetic_order": "none"}, "notes_on_the_results": {"notes": ["Within 1.5 eV of the Fermi level the density of states, per eV and atom and averaged over about 0.1 eV, is highest (2.93) at −1.40 eV. It stays above half of that from −1.83 to −1.23 eV, which reaches beyond those 1.5 eV. Within 1.5 eV of the Fermi level it is lowest (0.69) at −1.05 eV."]}, "run_times": {"this_property": ["Our DFT code, r²SCAN single point with density of states (11 atoms, 10×10×10 k-mesh, 18×18×18 k-mesh for the density of states): 10 min on 16 vCPUs (AMD EPYC)."]}}